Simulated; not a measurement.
{"material": "amorphous SiO₂/largely crystalline HfO₂ with an oxide layer of 75% Sr and 25% In", "family": "dipole layers between amorphous silica and largely crystalline hafnia", "design": {"dopant": "Sr", "codopant": "In", "share": 25}, "added_cations_1e14_per_cm2": {"In": 1.81, "Sr": 5.44}, "method": "Learned potentials made this structure. NEP89 quenched the two films, and PET-MAD relaxed them, and then, with every mass set to 25 u, melted the middle of the stack at 5000 K, held it at 3200 K for 4.5 ps, cooled it to 1400 K in 9 ps and then to 100 K, and relaxed it. r²SCAN in our DFT code at 500 eV (PAW, Γ point, dipole correction) then relaxed it for up to 12 steps, towards 0.12 eV/Å. Atoms tagged 0 stayed where the potentials put them, and those tagged 2 moved as one body. The undoped stacks' and crystalline oxides' values were calculated beforehand in our DFT code, with the same PAW files. A threshold shift is the vacuum step of a blank, which is the same stack with a layer of HfO₂, less this stack's.", "check_against_measurements": {"summary": "This method missed its check against measured shifts twice. At first, against the stack with no layer, only three of La, Al, Y, Mg and Sc had the right sign, where four were asked. The blank was brought in after that, and Ti, Ta, Sr and three lanthanides were tried, the last with Y standing in for them in the melt. Differences between layers were then 0.32 V off (root mean square), where 0.25 was allowed and predicting no change gives 0.44. Against the blank, ten of the 11 shifts were too negative, and two of the three measured as positive weren't reproduced. The most negative shift was about twice the largest reported for it, and for the four new elements with negative measured shifts, differences were no better than predicting none. So the check supports a large change's direction, and not its size. Most measured doses are unknown, and two values are inferred from abstracts. The other elements, and the gap, thickness and energy, are unchecked.", "properties": {"threshold shift": {"bar": "missed, with differences between layers 0.32 V off, where 0.25 was allowed and predicting no change gives 0.44, and two of three measured positive shifts not reproduced", "least_change_taken_as_resolved": "0.75 V"}}}, "limits": "There is no silicon channel, gate metal or fixed charge, and the layer was put at the interface by hand. The potentials have no explicit long-range electrostatics. PET-MAD's energies favour large dipoles more than r²SCAN's do, so it probably exaggerates differences between layers. The slab's free faces can set its gap. The melt's height is fixed by an assumed volume for each oxide, which the added thickness mostly repeats.", "zero_of_the_shifts": "The blank only adds HfO₂ to HfO₂, which should shift nothing, yet its vacuum step lies 0.26 ± 0.05 V from that of the stack with no layer, for an unknown cause. So the zero of these shifts is unsure by about that much, and those from the blank were mostly more negative than the measured ones.", "cells": 127, "threshold_shift_V": {"mean": -1.067, "standard_error": 0.08}, "added_thickness_angstrom": {"mean": 2.455, "standard_error": 0.024}, "slab_gap_r2SCAN_plus_HSE06_opening_eV": {"mean": 4.419, "standard_error": 0.046}, "energy_per_cation_from_crystalline_oxide_eV": {"mean": -0.773, "standard_error": 0.028}, "single_cells_shifts_V": [0.84, -1.98, -1.06, -0.57, -1.54, -0.85, -0.73, -2.37, -0.77, -1.58, -0.94, -2.19, -1.26, -0.94, 0.87, -1.47, -1.99, -2.3, -0.56, -0.84, -2.33, -0.54, -1.45, -1.56, 1.19, -0.01, -0.44, -2.49, 0.19, -1.72, -0.4, -2.08, -0.44, -1.0, -2.77, -2.49, -0.33, -2.85, -0.55, -1.15, 0.81, -0.36, -2.1, -3.13, 0.59, -0.26, -0.19, 0.2, -2.48, -1.64, -1.17, -2.37, -0.54, -0.33, -0.79, -1.66, -1.58, -1.68, -0.67, -1.05, -1.47, -0.14, -1.73, -0.6, 0.04, -0.17, -1.84, -1.44, -1.71, 0.3, -0.17, 0.39, -0.85, -0.61, 0.58, -1.15, -1.0, -1.42, -2.85, -1.49, -1.44, -0.65, -2.55, -0.17, -1.78, -1.05, -1.4, -0.8, -1.46, -1.74, -3.59, -0.94, -1.04, -0.17, -1.77, -1.78, -1.03, -1.51, -1.06, -2.36, -0.5, -1.86, -1.35, -0.91, -0.69, -0.96, -1.15, -1.09, -1.04, 0.04, -0.77, -0.88, -1.95, -1.35, -1.79, -0.41, -0.69, -1.68, -1.11, 0.43, -0.77, 0.11, -1.42, -0.46, -0.94, 0.44, -1.25], "report": "Means over 127 cells, each ± its standard error. Learned potentials melted, quenched and relaxed them, and r²SCAN relaxed their middles further.\nLeft out: 1 because the gap was under 0.2 eV.\nThreshold shift from the blank: −1.07 ± 0.08 V. Single cells scatter by 0.90 V, with quartiles of −1.67, −1.04 and −0.52 V.\nThat is a dipole of −0.39 ± 0.03 D for each added cation, counted positive where the hafnia's side is positive.\nFrom the stack with no layer, the shift would be −0.81 ± 0.08 V. The check against measurements didn't settle which zero is better.\nFormal ionic charges on the same atoms, with no electronic screening, would give −1.49 ± 0.29 V from the blank.\nIn 4 of the cells, HSE06 at fixed atoms moves the shift by −0.02 ± 0.01 V. That isn't included.\nNo measured shift was compared for In.\nMeasured with Sr alone, in other stacks: the most negative of five caps of unknown dose (Kirsch et al., Applied Physics Letters, 2008), whose shifts were 0.25 to 0.6 V in size (Sivasubramani et al., VLSI Symposium 2007).\nIn: effective coordination number 4.6, with In–O bonds of 2.11 Å. Of its oxygens, 42% also bind Si and 55% Hf. Its depths have a standard deviation of 1.9 Å.\nSr: effective coordination number 5.2, with Sr–O bonds of 2.53 Å. Of its oxygens, 54% also bind Si and 53% Hf. Its depths have a standard deviation of 2.1 Å.\nAgainst the stack with no layer, Si–O–Si bridges change by −1.7 ± 0.2 a cell, and oxygens on just one Si by +3.5 ± 0.4. Against the blank, whose HfO₂ itself opens about two bridges, they change by +0.4 ± 0.2 and −0.6 ± 0.4.\nThickness added to the stack with no layer: +2.46 ± 0.02 Å. The melt was held 2.55 Å taller, by an assumed 35.1 Å³ for each added cation with its oxygen, so this thickness mostly repeats an input.\nGap of the whole slab: 4.42 ± 0.05 eV, against 5.09 in the blank. It is r²SCAN's mean of 3.34 eV, plus the 1.08 eV that HSE06 adds in 4 of the cells.\nIn r²SCAN the highest filled state lies 95% on O, with 37% in the two unmelted outer layers. In r²SCAN the lowest empty state lies 58% on O, 21% on In, 8% on Hf, 7% on Si, 7% on Sr, with 14% in the two unmelted outer layers. A state's shares are as our DFT code divides it among the atoms, and another division would give other shares.\nEnergy to take in a cation from In₂O₃ (space group 206, relaxed in r²SCAN in VASP) and SrO (space group 225, relaxed in r²SCAN in VASP): −0.77 ± 0.03 eV. It includes what the fast quench leaves in the glass.\nr²SCAN's root mean square force on the melted atoms was 0.26 eV/Å before it relaxed them. The largest force left in a cell has a median of 0.10 eV/Å, and is at most 1.67.", "run_times": ["melt and quench of 2 cells with the learned potential PET-MAD, 64 runs (161 atoms): 3,834 to 8,552 s each on 4 vCPUs (AMD EPYC).", "r²SCAN relaxation in our DFT code, 128 runs (161 atoms): 103 to 1,333 s each on 16 vCPUs (AMD EPYC, Intel Xeon).", "HSE06 single point in our DFT code, 4 runs (161 atoms): 414 to 574 s each on 16 vCPUs (AMD EPYC)."]}